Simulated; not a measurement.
{"formula": "C18H18ClFeN", "space_group": "P-1", "property": "Mössbauer parameters", "of": {"nucleus": "57Fe"}, "method": {"name": "r²SCAN+rVV10", "program": "dft", "known_error": "In our tests its isomer shifts missed 37 measured ones by 0.07 mm/s on average, and its splittings were typically a quarter off, but far more in FeSi, FeP and FeSe and where d orbitals are nearly degenerate."}, "notes": ["The parameters are for atoms at rest. Velocities are for the γ ray of 14.41 keV. The splitting has the sign of eQVzz, for the excited level's tabulated quadrupole moment Q of +160 mb (Stone, IAEA, INDC(NDS)-0833, 2021).", "The isomer shift is against α-iron, at room temperature, from the density at the nucleus by a straight line that is fitted to the measured shifts of 37 sites.", "The remaining notes are on the crystal's structure and ground state.", "In a crystal of molecules, the gap in r²SCAN+rVV10 was typically 35 to 45% narrower than by G₀W₀ in our tests."], "values": {"sites": {"Fe": {"isomer_shift_mm_per_s": 0.4, "quadrupole_splitting_mm_per_s": 1.96, "Vzz_1e21_V_per_m2": 11.8, "asymmetry": 0.01, "Vzz_axis": "at 37° to its shortest bond (to C)"}}}, "structure": {"cell": {"a": 7.979, "b": 10.107, "c": 10.292, "alpha": 116.68, "beta": 90.22, "gamma": 107.57}, "sites": [["N", "2i", 0.2484, 0.323, 0.447], ["H", "2i", 0.0078, 0.7368, 0.9462], ["H", "2i", 0.0699, 0.4964, 0.8112], ["H", "2i", 0.0367, 0.7388, 0.4669], ["H", "2i", 0.0478, 0.3644, 0.3517], ["H", "2i", 0.0954, 0.0224, 0.6051], ["H", "2i", 0.1418, 0.2292, 0.2273], ["H", "2i", 0.196, 0.544, 0.0338], ["H", "2i", 0.2368, 0.2727, 0.8744], ["H", "2i", 0.2218, 0.6056, 0.5278], ["H", "2i", 0.2543, 0.1621, 0.5176], ["H", "2i", 0.2641, 0.4333, 0.3133], ["H", "2i", 0.2995, 0.9905, 0.1057], ["H", "2i", 0.3678, 0.9252, 0.4871], ["H", "2i", 0.4103, 0.1803, 0.4006], ["H", "2i", 0.4335, 0.3446, 0.6807], ["H", "2i", 0.467, 0.8076, 0.2178], ["H", "2i", 0.4676, 0.8177, 0.9776], ["H", "2i", 0.4755, 0.4304, 0.076], ["Fe", "2i", 0.12, 0.8085, 0.2352], ["C", "2i", 0.022, 0.8221, 0.0602], ["C", "2i", 0.0324, 0.0521, 0.7022], ["C", "2i", 0.0588, 0.5958, 0.2313], ["C", "2i", 0.1074, 0.1827, 0.845], ["C", "2i", 0.1151, 0.7206, 0.379], ["C", "2i", 0.1445, 0.0334, 0.2922], ["C", "2i", 0.1767, 0.9553, 0.1445], ["C", "2i", 0.1719, 0.3389, 0.3291], ["C", "2i", 0.1997, 0.6172, 0.1498], ["C", "2i", 0.2733, 0.1752, 0.4185], ["C", "2i", 0.2848, 0.5936, 0.613], ["C", "2i", 0.2908, 0.8196, 0.3891], ["C", "2i", 0.3109, 0.4511, 0.5833], ["C", "2i", 0.3412, 0.7202, 0.7534], ["C", "2i", 0.3432, 0.7562, 0.2472], ["C", "2i", 0.4004, 0.447, 0.6994], ["C", "2i", 0.425, 0.7162, 0.8694], ["C", "2i", 0.4542, 0.5766, 0.8381], ["Cl", "2i", 0.3026, 0.8926, 0.7847]], "relaxed_in": "r²SCAN+rVV10", "starting_structure": "a measured one from the Crystallography Open Database"}, "ground_state": {"method": "r²SCAN+rVV10", "program": "dft", "energy_above_hull_meV_per_atom": 211, "magnetic_order": "none"}, "notes_on_the_results": {"notes": ["By Löwdin's projections, Fe's d orbitals hold 6.88 electrons, and dxy + dx²−y² − (dxz + dyz)/2 − dz² is +0.64, with z along the axis of Vzz. These counts move charge from anions to cations, so they compare only between sites with like neighbours, and to about 0.03 electron. A positive imbalance makes Vzz more positive, but uneven p orbitals, which aren't counted, often outweigh it.", "The remaining notes are on the crystal's structure and ground state.", "Its volume ends 7% smaller than in the measured structure from which it began. The calculation leaves out thermal and zero-point expansion."]}, "run_times": {"this_property": ["r²SCAN+rVV10 single point with electric field gradients (78 atoms, 64 k-points): 62 s on 16 vCPUs (Intel Xeon).", "r²SCAN+rVV10 single point (78 atoms, 64 k-points): 97 s on 16 vCPUs (Intel Xeon).", "Together these used 42 vCPU-minutes."]}}